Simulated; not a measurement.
{"formula": "ZrNbMn", "space_group": "I4mm", "property": "magnetic ground state among collinear orders", "method": {"name": "r²SCAN", "program": "dft", "known_error": "On metals of V to Ni other than oxides and halides in our tests, it told rightly whether a magnet has a net moment or is an antiferromagnet in 82 of 96, made strong magnets' net moments 14% too large on average, and gave moments to 13 of 22 that have no magnetic order. Its competing phases and elements may have used any of our builds. Put on one zero, their energies agreed within 0.13 meV per atom in nine of ten, but about one magnetic run in fifty ended in another state."}, "notes": ["The moments are spins alone, and a site's is that within a sphere whose radius is about 0.4 of its atom's shortest bond.", "Moments that are too large can reverse the polarisation's sign, as they do in iron.", "In our tests r²SCAN made most magnetic metals' net moments too large, a few by over half. A weak moment can be several times too large, and even a large one may not be real.", "r²SCAN's large moments on Mn made several metals' volumes over 5% too large in our tests."], "caution": "Some of these results are doubtful; see the notes after them.", "values": {"magnetic_order": "ferrimagnetic", "kind_of_order_is_decided_in_this_method": false, "net_moment_μB_per_formula_unit": 2.44, "magnetisation_T": 0.51, "site_moments_μB": {"Nb": -0.63, "Mn": 3.28}, "spin_polarisation_at_fermi_level_percent": -17, "list_of_orders": [{"order": "parallel spins on Mn with Nb opposed", "energy_meV_per_magnetic_atom": 0}, {"order": "spins opposed in none of the Mn–Mn pairs at 3.30 Å and half at 5.63 Å", "energy_meV_per_magnetic_atom": 12.6}, {"order": "spins opposed in none of the Mn–Mn pairs at 3.30 Å and all at 5.63 Å", "energy_meV_per_magnetic_atom": 27}, {"order": "spins opposed in half of the Mn–Mn pairs at 3.30 Å and half at 5.63 Å", "energy_meV_per_magnetic_atom": 146}, {"order": "spins opposed in all of the Mn–Mn pairs at 3.30 Å and half at 5.63 Å", "energy_meV_per_magnetic_atom": 300}]}, "structure": {"cell": {"a": 3.3, "c": 10.238}, "sites": [["Zr", "2a", 0, 0, 0], ["Nb", "2a", 0, 0, 0.3154], ["Mn", "2a", 0, 0, 0.6906]], "relaxed_in": "r²SCAN", "starting_structure": "a calculated one from the Alexandria database"}, "ground_state": {"method": "r²SCAN", "program": "dft", "energy_above_hull_meV_per_atom": 162}, "notes_on_the_results": {"notes": ["By their coarse meshes of k-points, the list's energies can be several meV off.", "The polarisation is averaged over about 0.1 eV, and is negative since it favours the minority spin.", "The magnetic order is undecided, since the lowest states are too close to rank with confidence. One of them has opposed spins and no net moment, and the values are for another.", "This is the lowest state found from eight collinear starts. The list's distances and energies, per Mn, are from rougher runs with fewer k-points, on the structure relaxed from parallel spins. With the two compared states relaxed and with the full k-points, the best other state (spins opposed in none of the pairs at 3.30 Å and all at 5.63 Å) lies within 0.1 meV per Mn of it. The list leaves out further states, from +206 up.", "The best other state, which lay at +27 meV per Mn in the rougher runs, has relaxed into a structure that differs from the ground state's by a strain of up to 2.1% and shifts of up to 0.06 Å. A start with parallel spins that is relaxed from there reaches no clearly lower form."]}}